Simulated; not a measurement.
{"formula": "CuPdBr4", "space_group": "C2/m", "property": "electric field gradients and quadrupole couplings", "method": {"name": "r²SCAN+U+rVV10 (U = 3 eV on Cu)", "program": "dft", "known_error": "In our tests on 74 crystals, none a known magnet or with a U, 83 quadrupole couplings lay typically 10% from the measured ones, but small ones can be far off, and in four salts with nearly degenerate d orbitals Fe's Mössbauer splittings were mostly 1.6 to 3 times too large."}, "notes": ["The gradients are for atoms at rest. Vzz is the tensor's principal value of largest size. A coupling is the size of eQVzz/h, for the isotope's tabulated quadrupole moment Q (Stone, IAEA, INDC(NDS)-0833, 2021). A site's number counts its element's sites in the structure's order.", "The gradients are those of the magnetic state, whose order, uneven filling of the orbitals or slight distortion can give a site a gradient or an asymmetry that the structure's symmetry forbids. Where it makes a site's atoms differ, the largest is given. An NQR line leaves out the hyperfine field of that order, which would split it.", "The remaining notes are on the crystal's structure and ground state.", "In our tests on five chlorides and bromides, the gap in r²SCAN with a U was up to 1.5 eV too narrow.", "r²SCAN+U+rVV10 can choose the wrong magnetic order, or give one to a crystal that really has none.", "Where Cu is beyond divalent, the gap and the moments can be false: r²SCAN with a U gave both to LaCuO₃, whose films are paramagnetic metals (Wang et al., arXiv:2504.07369, 2025)."], "caution": "The crystal's structure or ground state is in some doubt; see the notes after the results.", "structure": {"cell": {"a": 12.193, "b": 3.507, "c": 7.417, "beta": 90.27}, "sites": [["Cu", "2a", 0, 0, 0], ["Pd", "2d", 0, 0.5, 0.5], ["Br", "4i", 0.1227, 0, 0.6127], ["Br", "4i", 0.3752, 0, 0.9087]], "relaxed_in": "r²SCAN+U+rVV10 (U = 3 eV on Cu)", "starting_structure": "a calculated one from the Alexandria database"}, "values": {"sites": {"Cu": {"Vzz_1e21_V_per_m2": -8.38, "asymmetry": 0.05, "Vzz_axis": "at 89° to its shortest bond (to Br)", "isotope": "63Cu", "quadrupole_coupling_size_MHz": 44.6, "highest_NQR_line_MHz": 22.3}, "Pd": {"Vzz_1e21_V_per_m2": null}, "Br1": {"Vzz_1e21_V_per_m2": -36.5, "asymmetry": 0.07, "isotope": "79Br", "quadrupole_coupling_size_MHz": 272, "highest_NQR_line_MHz": 136}, "Br2": {"Vzz_1e21_V_per_m2": -28.2, "asymmetry": 0.26, "isotope": "79Br", "quadrupole_coupling_size_MHz": 211, "highest_NQR_line_MHz": 107}}}, "ground_state": {"method": "r²SCAN+U+rVV10", "program": "dft", "energy_above_hull_meV_per_atom": 27, "magnetic_order": "antiferromagnetic"}, "notes_on_the_results": {"notes": ["In 10²¹ V/m², Vzz comes out as −25.2 (asymmetry 0.02) at Pd. That isn't given as a value, since it's what is left of large parts that cancel, on which our codes have disagreed.", "By Löwdin's projections, Cu's d orbitals hold 9.55 electrons, and dxy + dx²−y² − (dxz + dyz)/2 − dz² is −0.42, with z along the axis of Vzz. These counts move charge from anions to cations, so they compare only between sites with like neighbours, and to about 0.03 electron. A positive imbalance makes Vzz more positive, but uneven p orbitals, which aren't counted, often outweigh it.", "The remaining notes are on the crystal's structure and ground state.", "The electrons with a U may settle in several states, and this is the lowest that a search found in this cell."]}, "run_times": {"this_property": ["r²SCAN+U+rVV10 single point with electric field gradients (24 atoms, 96 k-points, spin-polarised): 1.8 min on 16 vCPUs (Intel Xeon).", "r²SCAN+U+rVV10 single point (24 atoms, 96 k-points, spin-polarised): 2.9 min on 16 vCPUs (Intel Xeon).", "Together these used 75 vCPU-minutes."]}}